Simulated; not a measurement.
{"formula": "Mg3Nb6O11", "space_group": "P-3m1", "property": "a calculation that gave no result", "of": {"calculation": "a search for hops in a learned potential", "settings": {"ion": "O", "by": "interstitial"}}, "method": {"name": "a search for hops in a learned potential, for the crystal as relaxed in r²SCAN", "program": "UPET 0.3.1, and the DFT code"}, "structure": {"cell": {"a": 6.049, "c": 7.467}, "sites": [["Mg", "1a", 0, 0, 0], ["Mg", "2d", "1/3", "2/3", 0.0765], ["Nb", "6i", 0.1544, 0.8456, 0.653], ["O", "2d", "1/3", "2/3", 0.8123], ["O", "3f", 0.5, 0, 0.5], ["O", "6i", 0.1559, 0.8441, 0.1733]], "relaxed_in": "r²SCAN", "starting_structure": "a measured one from the Crystallography Open Database"}, "ground_state": {"method": "r²SCAN", "program": "dft", "energy_above_hull_meV_per_atom": 0, "magnetic_order": "none"}, "notes_on_the_results": {"notes": ["No barrier is given for interstitial O, since the search in the learned potential failed to reach the saddle of a hop that may decide the barrier, and a second search, in PET-OMat, gave no sound path either. So DFT had no sound path to calculate. The search ran in the learned potential PET-MAD, in a supercell of 60 atoms that repeats every 9.6 Å, with the crystal's lattice held. The interstitial and its saddles were then relaxed again in a cell of 240 atoms (14.2 Å), whose energies are given. The potential has no notion of charge. The interstitial can rest in several forms. Form A is at (0.21, 0.43, 0.40), with 3 Nb at 1.99 Å and 1 Mg at 2.67 Å. Form B, which is 0.56 eV higher, is a pair of O atoms 2.35 Å apart that share one O1 site. Form C, which is 0.51 eV higher, is at (0.00, 0.00, 0.45), with 6 Nb at 2.05 to 2.20 Å and 3 O at 2.59 Å. Energies are counted from the interstitial's lowest form. The interstitial's lowest hops are one from form A to form A, of 2.18 Å along a, with its saddle at 0.94 eV; one from form A to form A, in which 2 atoms move together, by 1.71 and 1.71 Å, at 0.98 eV; one from form B to form B, in which 4 atoms move together, by 2.20, 1.96, 1.31 and 1.31 Å, at 1.14 eV; one from form B to form B, in which 4 atoms move together, by 3.10, 1.96, 1.31 and 1.31 Å, at 1.15 eV; one from form B to form B, in which 4 atoms move together, by 1.97, 1.96, 1.33 and 1.31 Å, at 1.15 eV. Of 40 candidate hops, 18 were followed to a saddle. As the potential relaxes them, without DFT, the hops that it followed to a saddle cross the crystal in the ab plane at 0.98 eV, which is at best an upper limit. That figure doesn't count as a value. Halfway along, and roughly relaxed by the potential in the smaller cell, one hop whose saddle wasn't reached lies at 0.40 eV. The search broke down there, so that is no result. Its band had its highest image at 76.33 eV when given up, which is no result either. The search was then repeated with PET-OMat as the potential. As the potential relaxes them, without DFT, the hops that it followed to a saddle cross the crystal in the ab plane at 0.74 eV, which is at best an upper limit. That figure doesn't count as a value. Halfway along, and roughly relaxed by the potential in the smaller cell, one hop whose saddle wasn't reached lies at 0.40 eV. The search broke down there, so that is no result. Its band had its highest image at 45.06 eV when given up, which is no result either. Every barrier, place, length and energy here, but the perfect crystal's, comes from structures that the learned potential relaxed and DFT didn't. Fixed settings of the search for hops, unless a run says otherwise: BFGS relaxes the defect's forms to 0.015 eV/Å or for 150 steps, whichever comes first. A band starts with 5 to 9 images between its ends, and has springs of 1 eV/Å² and the improved tangent. FIRE moves it to 0.3 eV/Å or for 25 steps, and then, with its top image climbing and looser limits for the others, to 0.04 eV/Å or for 80 steps. A band that passes a resting place is split there. A top image that hasn't settled is then moved on its own, by BFGS. A hop is given up if its ends relax to other places, if over 0.12 eV/Å is left on its top image, or if an atom jumps over 2.2 Å between images. In a larger cell BFGS relaxes each form and saddle to 0.01 eV/Å or for 110 steps, with a saddle kept from moving along its band. Any band still running 120 minutes into the search is stopped, and so is any relaxation at 180 minutes. Within one search, any second potential only recalculates the energies, with no atom moved, and its figures aren't given here.", "In hindsight, the atoms don't move in step in the hops whose moves are 2.20, 1.96, 1.31 and 1.31 Å; and 3.10, 1.96, 1.31 and 1.31 Å; and 1.97, 1.96, 1.33 and 1.31 Å, though they're said to move together. At the top of each path, at least one of them has under a third of the fastest one's pace, for the length of its move.", "The remaining notes are on the crystal's structure and ground state.", "At its size, the gap in r²SCAN is typically 20 to 40% too narrow, by our tests, and can be under half the real one."]}, "run_times": {"this_calculation": ["The learned potential PET-MAD, relaxations and nudged elastic bands for an interstitial's hops (61 atoms, at least 18 paths, minima and saddles relaxed again with 241 atoms): 62 min on 16 vCPUs (Intel Xeon).", "The learned potential PET-OMat, relaxations and nudged elastic bands for an interstitial's hops (61 atoms, at least 15 paths, minima and saddles relaxed again with 241 atoms): 96 min on 16 vCPUs (Intel Xeon).", "Together these used 42 vCPU-hours."]}}